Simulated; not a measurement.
{"formula": "Zr5Co2Au2", "space_group": "Cmce", "property": "Mössbauer parameters", "of": {"nucleus": "197Au"}, "method": {"name": "r²SCAN", "program": "dft", "known_error": "Those of linear gold(I) were 11 to 38% too small, and those of square-planar gold(III) up to 1.9 mm/s off, most of all where the measured one is near zero."}, "notes": ["Spin–orbit coupling is left out, which can move the gradients at and beside Au. In our tests it moved some heavy elements' by next to nothing, and Bi's in Bi₂Se₃ by over half.", "The line was fitted to shifts from −1.47 to +2.45 mm/s, so one outside that range may be further off.", "The remaining notes are on the crystal's structure and ground state.", "r²SCAN puts the magnetic metals Cr, Fe and Co too low in energy beside many of their compounds, so one that has been made can seem unstable, most of all where that element is among its competing phases."], "values": {"sites": {"Au": {"isomer_shift_mm_per_s": null, "quadrupole_splitting_mm_per_s": -2.38, "Vzz_1e21_V_per_m2": -22.1, "asymmetry": 0.29, "Vzz_axis": "along a"}}}, "structure": {"cell": {"a": 14.953, "b": 6.501, "c": 7.081}, "sites": [["Zr", "4a", 0, 0, 0], ["Zr", "16g", 0.1244, 0.1708, 0.3233], ["Co", "8f", 0, 0.1269, 0.6381], ["Au", "8d", 0.2163, 0, 0]], "relaxed_in": "r²SCAN", "starting_structure": "a calculated one from the Alexandria database"}, "ground_state": {"method": "r²SCAN", "program": "dft", "energy_above_hull_meV_per_atom": 96, "magnetic_order": "none"}, "notes_on_the_results": {"notes": ["The parameters are for atoms at rest. Velocities are for the γ ray of 77.3 keV. The splitting has the sign of eQVzz, for the ground level's tabulated quadrupole moment Q of +547 mb (Stone, IAEA, INDC(NDS)-0833, 2021).", "At Au the isomer shift comes out as +6.84 mm/s.", "By Löwdin's projections in the DFT code, Au's d orbitals hold 9.53 electrons, and dxy + dx²−y² − (dxz + dyz)/2 − dz² is +0.04, with z along the axis of Vzz. These counts move charge from anions to cations, so they compare only between sites with like neighbours, and to about 0.03 electron. A positive imbalance makes Vzz more positive, but uneven p orbitals, which aren't counted, often outweigh it.", "The isomer shift is against a source in Pt, from the density at the nucleus by a straight line that is fitted to the measured shifts of 12 sites. It misses those by nearly a fifth of their range, so the shift isn't given as a value."]}, "run_times": {"this_property": ["r²SCAN single point with electric field gradients (18 atoms, 640 k-points): 2.4 min on 4 vCPUs (Intel Xeon).", "r²SCAN single point with electric field gradients on a coarser k-mesh as a check (18 atoms, 300 k-points): 2.5 min on 4 vCPUs (Intel Xeon).", "r²SCAN single point (18 atoms, 300 k-points): 15 s on 16 vCPUs (AMD EPYC).", "Together these used 24 vCPU-minutes."]}}